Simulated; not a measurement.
{"formula": "Ti12In3Bi", "space_group": "Pmmm", "property": "orbital make-up of the electronic states", "method": {"name": "r²SCAN, with Löwdin's projections of the states", "program": "our DFT code", "known_error": "In our tests on 61 crystals, our DFT code and VASP agreed within 0.05 eV on a centre and 1 point on a share nine times in ten, but another choice of orbitals often changes a share by 10 to 60% of itself, and typically moves a centre by 0.1 eV, or by 0.3 for an early metal's d and 0.7 for a metal's p."}, "notes": ["Our DFT code projects the states on free atoms' orbitals, made orthogonal by Löwdin's method, and our own script averages over energy, so counts and shares are approximate.", "A shell's centre is the mean energy of the middle 80% of its filled states, over all its element's atoms, and its marks are the means around their 10% and 90% points. Its count includes its share of the bonds, so a formally empty shell has one too.", "Energies are from the Fermi level, and states are counted down to −17 eV. A shell may have gaps between its marks, so its centre is a mean and needn't be a level. Weight in a distant band can pull a mark far out, and the centre too.", "Densities of states are of both spins, and are converged to about 5%, except beside narrow peaks and in dips. Those at the Fermi level are averaged over about 0.1 eV, so beside a steep edge they take in its tail.", "The rest of the states lies in shells that aren't named, such as most elements' outer s, or in no orbital, as between the atoms. Most metals' empty p shells aren't projected on, so their neighbours' counts and shares take in part of that weight.", "These states are calculated without spin–orbit coupling, which would split Bi 6p and In 5p.", "The remaining notes are on the crystal's structure and ground state.", "r²SCAN can give a metal moments that are too large, or that the real one lacks, and can choose the wrong order."], "caution": "The crystal's structure or ground state is in some doubt; see the notes after the results.", "values": {"filled_shells": {"Ti 3d": {"electrons_per_atom": 2.9, "centre_eV": -1.22, "lower_mark_eV": -3.2, "upper_mark_eV": -0.2}, "In 5s": {"electrons_per_atom": 1.2, "centre_eV": -6.29, "lower_mark_eV": -7.2, "upper_mark_eV": -3.8}, "In 5p": {"electrons_per_atom": 2.9, "centre_eV": -2.26, "lower_mark_eV": -4.1, "upper_mark_eV": -0.8}, "Bi 6s": {"electrons_per_atom": 1.6, "centre_eV": -12.11, "lower_mark_eV": -12.3, "upper_mark_eV": -9.8}, "Bi 6p": {"electrons_per_atom": 3.8, "centre_eV": -3.9, "lower_mark_eV": -5.0, "upper_mark_eV": -1.8}}, "states_at_the_fermi_level_per_eV_per_atom": 0.79, "mean_states_per_eV_per_atom_in_ranges_from_the_fermi_level": {"−1.5 to 0 eV": 1.19, "−0.3 to 0 eV": 1.16, "0 to 0.3 eV": 0.69, "0 to 1.5 eV": 1.03}, "shares_at_the_fermi_level_percent": {"Ti 3d": 83, "In 5p": 6, "Bi 6p": 1, "the rest": 11}, "states_at_the_fermi_level_per_eV_per_atom_of_its_element": {"Ti 3d": 0.87, "In 5s": 0.015, "In 5p": 0.24, "Bi 6s": 0.009, "Bi 6p": 0.1}}, "structure": {"cell": {"a": 5.296, "b": 5.293, "c": 10.597}, "sites": [["Ti", "2i", 0.2506, 0, 0], ["Ti", "2j", 0.245, 0, 0.5], ["Ti", "2r", 0, 0.5, 0.1252], ["Ti", "2r", 0, 0.5, 0.3729], ["Ti", "4v", 0.5, 0.2483, 0.2461], ["In", "1f", 0.5, 0.5, 0], ["In", "2q", 0, 0, 0.2504], ["Bi", "1h", 0.5, 0.5, 0.5]], "relaxed_in": "r²SCAN", "starting_structure": "a calculated one from the Alexandria database"}, "ground_state": {"method": "r²SCAN", "program": "our DFT code", "energy_above_hull_meV_per_atom": 8, "magnetic_order": "ferromagnetic", "kind_of_order_is_decided_in_this_method": false}, "notes_on_the_results": {"notes": ["Within 1.5 eV of the Fermi level the density of states, per eV and atom and averaged over about 0.1 eV, is highest (1.61) at +1.10 eV. Within 1.5 eV of the Fermi level it is lowest (0.67) at +0.10 eV.", "The remaining notes are on the crystal's structure and ground state.", "The magnetic order is undecided, since the lowest states are too close to rank with confidence."]}, "run_times": {"this_property": ["Our DFT code, r²SCAN single point with density of states, 2 runs (16 atoms, 196 k-points, 1,183-point k-mesh for the density of states, spin-polarised): 2.0 to 2.6 min each on 16 vCPUs (AMD EPYC)."]}}